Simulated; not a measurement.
{"material": "amorphous SiO₂/largely crystalline HfO₂ with an oxide layer of 75% Al and 25% W", "family": "dipole layers between amorphous silica and largely crystalline hafnia", "design": {"dopant": "W", "codopant": "Al", "share": 75}, "added_cations_1e14_per_cm2": {"Al": 5.44, "W": 1.81}, "method": "Learned potentials made this structure. NEP89 quenched the two films, and PET-MAD relaxed them, and then, with every mass set to 25 u, melted the middle of the stack at 5000 K, held it at 3200 K for 4.5 ps, cooled it to 1400 K in 9 ps and then to 100 K, and relaxed it. r²SCAN at 500 eV (PAW, Γ point, dipole correction) then relaxed it for up to 12 steps, towards 0.12 eV/Å. Atoms tagged 0 stayed where the potentials put them, and those tagged 2 moved as one body. The undoped stacks' and crystalline oxides' values were calculated beforehand in the DFT code, with the same PAW files. A threshold shift is the vacuum step of a blank, which is the same stack with a layer of HfO₂, less this stack's.", "check_against_measurements": "This method missed its check: for six elements, differences between mean shifts were 0.32 V off, where 0.25 was allowed and predicting no change gives 0.44. That supports a large change's direction, and not its size. The other quantities are unchecked. Measured with Al alone, in other stacks: +40 mV for each 10¹⁴/cm² (Suarez-Segovia et al., IEEE Electron Device Letters), and +0.12 V for 0.56 nm of its oxide (Zheng et al., IEEE Transactions on Electron Devices, 2022). No measured shift was compared for W.", "limits": "There is no silicon channel, gate metal or fixed charge, and the layer was put at the interface by hand. The potentials have no explicit long-range electrostatics. PET-MAD's energies favour large dipoles more than r²SCAN's do, so it probably exaggerates differences between layers. The slab's free faces can set its gap. The melt's height is fixed by an assumed volume for each oxide, which the added thickness mostly repeats.", "note": "This is one small glass. Its step scatters from glass to glass by 0.6 to 1.2 V, depending on the layer, so only the mean of many is a prediction. A state's shares are as the DFT code divides it among the atoms, and another division would give other shares.", "zero_of_the_shifts": "The blank only adds HfO₂ to HfO₂, which should shift nothing, yet its vacuum step lies 0.26 ± 0.05 V from that of the stack with no layer, for an unknown cause. So the zero of these shifts is unsure by about that much, and those from the blank were mostly more negative than the measured ones.", "threshold_shift_of_all_cells_V": {"mean": 0.065, "standard_error": 0.077, "cells": 125, "mean_from_the_stack_with_no_layer": 0.329}, "r2SCAN": {"vacuum_step_hafnia_less_silica_eV": -1.754, "slab_gap_eV": 3.453, "highest_filled_state_shares": {"Si": 0.03, "O": 0.95, "Hf": 0.0, "Al": 0.01, "W": 0.0}, "lowest_empty_state_shares": {"Si": 0.01, "O": 0.4, "Hf": 0.01, "Al": 0.02, "W": 0.55}, "threshold_shift_V": 0.228, "largest_force_left_eV_per_angstrom": 0.058, "dopants": {"Al": {"effective_coordination_number": 4.54, "oxygen_bond_angstrom": 1.813, "share_of_its_oxygens_on_Si": 0.2, "share_of_its_oxygens_on_Hf": 0.64}, "W": {"effective_coordination_number": 4.74, "oxygen_bond_angstrom": 1.855, "share_of_its_oxygens_on_Si": 0.2, "share_of_its_oxygens_on_Hf": 0.2}}, "Si_O_Si_bridges": 43, "oxygens_on_one_Si": 10, "O_O_bonds": 0}, "structure_from_the_learned_potentials": {"cell_angstrom": [10.5, 10.5, 29.0], "elements": "Si Si O O Si O Si O Si Si O O O O O O Si O O Si O O Si O O O O O Si O O O O Si O O Si Si O O Si O Si Si O O Si Si O O O O O O Si O O O O O O O Si O O Si O Si Si O O Si O O O Hf Hf O Hf Hf O Hf Hf O O O O O O Hf O O O O O O O O O Hf Hf O O O Hf Hf O O O Hf O O O O Hf O Hf O O Hf Hf O Hf Hf Hf Hf O O O O O Hf O Hf O O O O O Hf O O O Hf O O Al Al O O Al O O O W O O Al O O Al O O O Al O W", "tags": "10101111000111100010000110110000000110011110001110101001110001100001000111221222111212212211122122212112111212222121112212112121112222112121112211111111111111111111111", "positions_angstrom": [[0.965, 3.757, 11.754], [3.743, 7.962, 6.189], [0.279, 7.575, 13.065], [6.683, 7.696, 8.084], [10.127, 6.498, 12.068], [1.364, 8.039, 9.395], [6.896, 9.906, 11.845], [2.712, 5.627, 9.27], [7.82, 4.75, 7.242], [2.595, 2.684, 7.519], [5.491, 1.182, 6.355], [9.629, 3.37, 15.135], [4.94, 3.037, 12.716], [7.475, 0.11, 18.211], [6.019, 10.041, 10.484], [7.615, 5.301, 8.761], [2.109, 6.927, 8.499], [10.08, 1.79, 8.355], [6.426, 6.602, 10.586], [6.416, 6.373, 8.969], [4.412, 10.348, 8.318], [3.906, 3.559, 7.838], [4.159, 0.345, 6.781], [8.213, 0.392, 11.868], [7.517, 8.447, 12.021], [9.396, 4.462, 7.079], [4.631, 2.727, 15.353], [4.295, 1.489, 10.624], [6.806, 7.455, 6.472], [1.114, 6.364, 7.367], [6.284, 1.548, 8.852], [2.072, 2.208, 8.955], [2.573, 7.153, 5.337], [4.028, 4.717, 8.959], [5.128, 5.672, 8.306], [0.321, 3.578, 10.274], [10.241, 8.139, 9.571], [6.64, 1.864, 7.286], [7.368, 5.939, 6.217], [2.529, 3.286, 11.729], [0.425, 2.749, 14.454], [0.684, 5.267, 12.187], [9.824, 0.031, 11.541], [9.496, 8.738, 6.544], [3.752, 9.564, 5.889], [1.523, 3.654, 6.845], [5.329, 3.64, 14.158], [0.553, 2.14, 9.568], [4.57, 4.09, 10.337], [0.493, 5.216, 5.149], [8.568, 6.09, 12.404], [6.892, 3.44, 7.009], [0.279, 2.801, 12.862], [9.544, 8.254, 8.105], [1.056, 6.641, 5.774], [9.934, 6.84, 10.47], [9.721, 9.389, 10.401], [0.249, 1.115, 10.751], [3.296, 7.754, 7.754], [2.926, 1.389, 6.628], [8.011, 1.134, 6.889], [0.762, 9.115, 15.56], [4.058, 2.937, 11.348], [10.473, 7.84, 5.592], [5.292, 7.533, 5.857], [9.605, 1.288, 6.861], [10.063, 10.273, 6.479], [5.196, 0.596, 9.576], [0.107, 3.94, 6.141], [7.954, 8.522, 6.002], [10.096, 2.412, 5.752], [7.164, 6.86, 12.044], [3.756, 0.264, 15.469], [0.395, 9.258, 20.29], [1.841, 4.015, 22.034], [8.561, 0.514, 23.416], [3.162, 4.22, 16.028], [4.559, 7.52, 21.84], [3.314, 0.516, 23.425], [5.975, 2.266, 22.315], [5.682, 5.736, 20.176], [4.337, 7.685, 19.786], [1.607, 5.649, 18.358], [9.812, 4.019, 21.83], [8.447, 2.206, 19.675], [9.81, 0.517, 21.833], [4.61, 2.27, 23.792], [5.729, 9.427, 20.18], [4.56, 0.52, 21.838], [0.728, 5.766, 22.315], [8.249, 7.725, 18.061], [8.139, 4.112, 17.853], [0.471, 5.793, 20.2], [9.809, 7.518, 21.83], [1.84, 7.518, 22.035], [6.869, 3.959, 14.346], [9.858, 2.269, 23.79], [7.418, 9.267, 23.839], [7.418, 5.762, 23.844], [9.636, 7.919, 16.49], [5.975, 9.266, 22.317], [6.121, 10.305, 15.605], [6.895, 1.993, 16.442], [2.167, 2.267, 23.851], [6.859, 5.877, 18.421], [9.544, 0.271, 19.726], [8.443, 5.784, 19.761], [2.168, 9.267, 23.85], [2.479, 5.939, 16.592], [3.312, 7.517, 23.427], [7.09, 0.516, 22.024], [4.56, 4.024, 21.84], [1.84, 0.517, 22.037], [0.422, 2.114, 20.108], [0.727, 2.266, 22.319], [3.234, 5.945, 19.516], [8.186, 4.485, 15.781], [4.818, 7.948, 15.196], [9.859, 9.263, 23.79], [8.564, 7.513, 23.416], [9.497, 3.992, 19.688], [7.417, 2.264, 23.838], [6.845, 2.334, 18.432], [4.309, 3.997, 19.71], [0.726, 9.266, 22.318], [9.726, 7.569, 19.726], [7.09, 4.017, 22.025], [8.374, 9.154, 20.138], [0.34, 7.164, 18.005], [3.073, 2.202, 19.893], [7.087, 7.514, 22.032], [3.312, 4.016, 23.426], [9.859, 5.764, 23.787], [8.563, 4.014, 23.414], [5.665, 2.301, 20.185], [3.274, 9.296, 19.423], [4.61, 5.767, 23.802], [1.747, 3.528, 14.975], [2.167, 5.767, 23.846], [4.229, 0.522, 19.731], [2.91, 3.749, 18.03], [1.455, 1.204, 17.568], [4.612, 9.269, 23.796], [5.973, 5.764, 22.323], [4.486, 5.033, 14.61], [6.558, 5.871, 16.321], [7.694, 0.33, 16.382], [1.036, 9.001, 13.726], [9.168, 6.212, 15.683], [0.145, 10.188, 12.849], [7.05, 9.01, 18.923], [2.914, 9.142, 13.64], [0.483, 3.929, 18.334], [0.66, 1.204, 14.943], [4.526, 9.535, 14.41], [8.824, 9.626, 15.777], [5.65, 4.078, 18.251], [5.649, 6.401, 14.891], [9.323, 1.347, 16.84], [5.803, 7.692, 18.421], [1.641, 2.508, 18.808], [4.949, 1.18, 17.968], [5.679, 10.043, 13.016], [6.177, 6.596, 13.266], [5.181, 1.223, 16.202], [10.209, 9.715, 17.997], [0.231, 0.306, 16.528]]}, "structure_after_r2SCAN": {"cell_angstrom": [10.5, 10.5, 29.0], "elements": "Si Si O O Si O Si O Si Si O O O O O O Si O O Si O O Si O O O O O Si O O O O Si O O Si Si O O Si O Si Si O O Si Si O O O O O O Si O O O O O O O Si O O Si O Si Si O O Si O O O Hf Hf O Hf Hf O Hf Hf O O O O O O Hf O O O O O O O O O Hf Hf O O O Hf Hf O O O Hf O O O O Hf O Hf O O Hf Hf O Hf Hf Hf Hf O O O O O Hf O Hf O O O O O Hf O O O Hf O O Al Al O O Al O O O W O O Al O O Al O O O Al O W", "tags": "10101111000111100010000110110000000110011110001110101001110001100001000111221222111212212211122122212112111212222121112212112121112222112121112211111111111111111111111", "positions_angstrom": [[0.871, 3.756, 11.692], [3.743, 7.962, 6.189], [0.118, 7.525, 13.086], [6.683, 7.696, 8.084], [10.028, 6.457, 12.048], [1.346, 8.007, 9.421], [6.871, 9.86, 11.796], [2.713, 5.627, 9.266], [7.82, 4.75, 7.242], [2.595, 2.684, 7.519], [5.491, 1.182, 6.355], [9.392, 3.36, 15.028], [4.775, 2.904, 12.67], [7.168, 0.069, 18.045], [6.029, 10.007, 10.425], [7.615, 5.301, 8.761], [2.109, 6.927, 8.499], [10.08, 1.79, 8.355], [6.371, 6.593, 10.574], [6.416, 6.373, 8.969], [4.412, 10.348, 8.318], [3.906, 3.559, 7.838], [4.159, 0.345, 6.781], [8.163, 0.374, 11.85], [7.519, 8.413, 11.994], [9.396, 4.462, 7.079], [4.38, 2.735, 15.269], [4.237, 1.435, 10.572], [6.806, 7.455, 6.472], [1.114, 6.364, 7.367], [6.284, 1.548, 8.852], [2.072, 2.208, 8.955], [2.573, 7.153, 5.337], [4.028, 4.717, 8.959], [5.128, 5.672, 8.306], [0.264, 3.596, 10.2], [10.222, 8.136, 9.568], [6.64, 1.864, 7.286], [7.368, 5.939, 6.217], [2.411, 3.22, 11.67], [0.192, 2.756, 14.351], [0.637, 5.269, 12.141], [9.778, 0.042, 11.497], [9.496, 8.738, 6.544], [3.752, 9.564, 5.889], [1.523, 3.654, 6.845], [5.104, 3.604, 14.066], [0.55, 2.141, 9.554], [4.509, 4.054, 10.342], [0.493, 5.216, 5.149], [8.478, 6.015, 12.37], [6.892, 3.44, 7.009], [0.086, 2.828, 12.76], [9.544, 8.254, 8.105], [1.056, 6.641, 5.774], [9.851, 6.859, 10.471], [9.694, 9.414, 10.351], [0.232, 1.126, 10.741], [3.296, 7.754, 7.754], [2.926, 1.389, 6.628], [8.011, 1.134, 6.889], [0.539, 9.093, 15.47], [3.941, 2.871, 11.281], [10.473, 7.84, 5.592], [5.292, 7.533, 5.857], [9.605, 1.288, 6.861], [10.063, 10.273, 6.479], [5.196, 0.583, 9.556], [0.107, 3.94, 6.141], [7.954, 8.522, 6.002], [10.096, 2.412, 5.752], [7.109, 6.839, 12.017], [3.529, 0.255, 15.202], [0.004, 9.212, 20.085], [1.426, 3.967, 21.824], [8.146, 0.466, 23.206], [2.93, 4.241, 15.887], [4.144, 7.472, 21.631], [2.899, 0.468, 23.216], [5.56, 2.218, 22.105], [5.299, 5.683, 19.976], [3.958, 7.643, 19.571], [1.249, 5.606, 18.155], [9.396, 3.97, 21.62], [8.058, 2.159, 19.519], [9.395, 0.469, 21.624], [4.195, 2.221, 23.582], [5.344, 9.39, 19.966], [4.145, 0.472, 21.628], [0.312, 5.718, 22.106], [7.899, 7.702, 17.844], [7.804, 4.052, 17.713], [0.099, 5.736, 19.987], [9.394, 7.469, 21.621], [1.425, 7.47, 21.826], [6.646, 3.924, 14.215], [9.443, 2.221, 23.58], [7.003, 9.219, 23.63], [7.002, 5.714, 23.635], [9.309, 7.896, 16.292], [5.56, 9.218, 22.108], [5.862, 10.237, 15.487], [6.601, 1.942, 16.269], [1.752, 2.218, 23.641], [6.512, 5.831, 18.26], [9.124, 0.222, 19.514], [8.08, 5.753, 19.574], [1.753, 9.219, 23.64], [2.222, 5.945, 16.447], [2.897, 7.468, 23.218], [6.674, 0.468, 21.814], [4.145, 3.976, 21.63], [1.425, 0.468, 21.828], [0.038, 2.102, 19.898], [0.312, 2.218, 22.109], [2.856, 5.905, 19.334], [7.924, 4.445, 15.653], [4.592, 7.904, 15.099], [9.444, 9.214, 23.58], [8.149, 7.465, 23.207], [9.143, 3.938, 19.477], [7.002, 2.216, 23.629], [6.486, 2.294, 18.255], [3.937, 3.953, 19.511], [0.311, 9.217, 22.109], [9.362, 7.535, 19.511], [6.675, 3.968, 21.815], [7.985, 9.09, 19.944], [-0.014, 7.11, 17.796], [2.698, 2.158, 19.704], [6.672, 7.466, 21.822], [2.897, 3.968, 23.217], [9.444, 5.716, 23.577], [8.148, 3.966, 23.205], [5.28, 2.256, 19.98], [2.894, 9.243, 19.203], [4.194, 5.719, 23.592], [1.512, 3.534, 14.864], [1.752, 5.719, 23.637], [3.836, 0.469, 19.522], [2.551, 3.717, 17.85], [1.177, 1.114, 17.447], [4.196, 9.221, 23.586], [5.558, 5.716, 22.113], [4.263, 5.016, 14.433], [6.28, 5.814, 16.185], [7.441, 0.307, 16.222], [0.916, 8.944, 13.667], [8.88, 6.171, 15.518], [0.09, 10.159, 12.794], [6.68, 8.963, 18.716], [2.764, 9.042, 13.482], [0.127, 3.884, 18.113], [0.386, 1.214, 14.846], [4.368, 9.47, 14.251], [8.567, 9.628, 15.553], [5.279, 4.036, 18.043], [5.417, 6.372, 14.757], [9.036, 1.304, 16.731], [5.453, 7.64, 18.234], [1.28, 2.475, 18.616], [4.617, 1.114, 17.777], [5.585, 9.939, 12.91], [6.08, 6.621, 13.21], [4.892, 1.172, 16.021], [9.852, 9.648, 17.813], [-0.046, 0.257, 16.386]]}, "run_times": ["melt and quench of 2 cells with the learned potential PET-MAD, 64 runs (167 atoms): 2,477 to 5,431 s each on 4 vCPUs (AMD EPYC, Intel Xeon).", "r²SCAN relaxation, 128 runs (167 atoms): 90 to 1,024 s each on 16 vCPUs (AMD EPYC, Intel Xeon).", "HSE06 single point, 4 runs (167 atoms): 403 to 511 s each on 16 vCPUs (AMD EPYC)."]}